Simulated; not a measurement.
{"formula": "FeI2", "space_group": "C2/m", "property": "magnetic ground state among collinear orders", "method": {"name": "r²SCAN+U+rVV10 (U = 2.5 eV on Fe)", "program": "dft", "known_error": "On oxides and halides with a U in our tests, it told rightly whether a magnet has a net moment or is an antiferromagnet in 158 of 184, missed measured ordered moments by 0.3 μB on average, and gave an order to 10 of 11 that really have none. Its competing phases and elements may have used one too. Put on one zero, their energies agreed within 0.13 meV per atom in nine of ten, but about one magnetic run in fifty ended in another state."}, "notes": ["The moments are spins alone, and a site's is that within a sphere whose radius is about 0.4 of its atom's shortest bond.", "The values with spin–orbit coupling rest on a further run, with no atom moved and the spins started along c. All the others leave it out.", "In our tests on five chlorides and bromides, the gap in r²SCAN with a U was up to 1.5 eV too narrow.", "With spin–orbit coupling a gap in r²SCAN+U+rVV10 is usually too narrow, so it needn't be nearer the real one than the gap without.", "With a U, an order of the d orbitals can distort a crystal far more than it really does."], "caution": "Some of these results are doubtful; see the notes after them.", "structure": {"cell": {"a": 6.956, "b": 4.119, "c": 6.773, "beta": 90.5}, "sites": [["Fe", "2a", 0, 0, 0], ["I", "4i", 0.3326, 0, 0.2397]], "relaxed_in": "r²SCAN+U+rVV10 (U = 2.5 eV on Fe)", "starting_structure": "a calculated one from the Materials Project"}, "values": {"magnetic_order": "antiferromagnetic", "kind_of_order_is_decided_in_this_method": true, "net_moment_μB_per_formula_unit": 0.0, "site_moments_μB": {"Fe": [3.63, -3.63]}, "with_spin_orbit": {"sizes_of_spin_moments_μB": {"Fe": 3.63}}, "without_it_on_the_same_k_points": {"sizes_of_spin_moments_μB": {"Fe": 3.63}}, "list_of_orders": [{"order": "spins opposed in none of the Fe–Fe pairs at 4.03 Å, none at 4.08 Å, all at 6.79 Å and none at 7.10 Å", "energy_meV_per_magnetic_atom": -3.0}, {"order": "spins opposed in all of the Fe–Fe pairs at 4.03 Å, half at 4.08 Å, all at 6.79 Å and none at 7.10 Å", "energy_meV_per_magnetic_atom": -2.7}, {"order": "spins opposed in all of the Fe–Fe pairs at 4.03 Å, half at 4.08 Å, none at 6.79 Å and none at 7.10 Å", "energy_meV_per_magnetic_atom": -2.5}, {"order": "spins opposed in all of the Fe–Fe pairs at 4.03 Å, half at 4.08 Å, none at 6.79 Å and all at 7.10 Å", "energy_meV_per_magnetic_atom": -1.7}, {"order": "the ground state's order (spins opposed in all of the Fe–Fe pairs at 4.03 Å, half at 4.08 Å, all at 6.79 Å and all at 7.10 Å)", "energy_meV_per_magnetic_atom": -1.5}, {"order": "parallel spins", "energy_meV_per_magnetic_atom": 0}]}, "measured": ["The measured magnetic order is antiferromagnetic, in up-up-down-down stripes within each layer, at 1.8 K, by neutron diffraction, on a single crystal (Bai et al., arXiv:2004.05623, 2020).", "The measured ordered moment of its Fe atoms is 3.7 μB (quoted by McGuire, arXiv:1704.08225, 2017).", "A real order can be non-collinear, or repeat over a longer distance than any of the few arrangements that are calculated.", "An ordered moment that is measured by neutrons includes the orbital part, and in an antiferromagnet is lowered by zero-point fluctuations of the spins, while a calculated one is the spin within a sphere."], "ground_state": {"method": "r²SCAN+U+rVV10", "program": "dft", "energy_above_hull_meV_per_atom": 0}, "notes_on_the_results": {"notes": ["By their coarse meshes of k-points, the list's energies can be several meV off.", "The crystal's relaxation began in space group P-3m1 with 3 atoms in the primitive cell, and didn't keep that symmetry.", "An estimate puts this formula's other structure higher. It rests on a stored DFT result in the DFT code's r²SCAN+U, shifted by a fit to the scale of the DFT code's r²SCAN+U+rVV10. Only the shift depends on a structure that a learned potential relaxed.", "Spins are opposed in all of the Fe–Fe pairs at 4.04 Å and in none at 4.12 Å.", "This is the lowest state found from nine collinear starts. The list's distances and energies, per Fe, are from rougher runs with fewer k-points, on the structure relaxed from parallel spins. With the two compared states relaxed and with the full k-points, this state lies 4.0 meV per Fe below parallel spins. The order that is lowest in the list ends 1.2 meV per Fe above this one. In rougher runs, whose k-points may differ, another magnetic order has nearly the lowest one's energy, and a gap in r²SCAN+U+rVV10 that is about 0.4 eV narrower. The list leaves out further states, from −0.6 up.", "The electrons with a U may settle in several states, and this is the lowest that a search found in this cell. The orbitals with a U have less symmetry than the starting structure, and the atoms were free to follow. A run that starts from free atoms' orbitals, with high parallel spins, ends instead in a metal. That lies 209 meV per atom above the lowest state that a search of the orbitals finds, with both on a starting guess that a learned potential had relaxed and DFT hadn't."]}}